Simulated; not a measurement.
{"formula": "Ni3Si", "space_group": "Pm-3m", "property": "the elastic constants, and the bulk, shear and Young's moduli", "method": {"name": "small strains, starting from the crystal as relaxed in LDA", "program": "our DFT code", "run_in": "LDA", "as_run": ["Our DFT code strained the relaxed crystal, in LDA."], "in_general": "The cell is strained slightly along each independent direction, its atoms are relaxed, and the elastic constants are read from the stresses, in the ground state's own method and magnetic order. The moduli are Hill's means for a dense polycrystal at 0 K. They say how a perfect crystal gives at first, and nothing of when it yields or breaks. Our DFT code, VASP or ABINIT gives the forces and stresses, and our own scripts fit the constants to them. Outside our DFT code they also relax the atoms, and they correct VASP's stress for its cutoff."}, "notes": ["Our DFT code strained the relaxed crystal, in LDA."], "structure": {"cell": {"a": 3.428}, "sites": [["Ni", "3c", 0, 0.5, 0.5], ["Si", "1a", 0, 0, 0]], "relaxed_in": "LDA", "starting_structure": "a calculated one from the Materials Project"}, "values": {"bulk_modulus_in_GPa": 260, "shear_modulus_in_GPa": 122, "Young's_modulus_in_GPa": 317}, "notes_on_the_results": {"notes": ["Elastic constants in GPa (atoms relaxed under strains of about 2%): C₁₁ = 374, C₁₂ = 203, C₄₄ = 156.", "A polycrystal, by Hill's mean: bulk modulus 260 GPa, shear modulus 122 GPa, Young's modulus 317 GPa, Poisson's ratio 0.30."]}, "run_times": {"this_calculation": ["Our DFT code, LDA relaxation in a fixed cell for the elastic constants, 2 runs (4 atoms, 22×22×22 k-mesh, 1 step): 9 to 13 s each on 16 vCPUs."]}}